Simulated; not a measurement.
{"formula": "KBr", "space_group": "Pm-3m", "property": "effective masses", "method": {"name": "r²SCAN+rVV10 without spin–orbit coupling or phonons, as the bare bands' conductivity masses, averaged over each edge's carriers at 300 K", "program": "The DFT code and BoltzTraP2 26.3.1", "known_error": "In our tests against HSE06 with spin–orbit coupling, r²SCAN's mean masses were 8% off for the electrons of 12 semiconductors and 13% off for the holes of nine, which were mostly too light."}, "notes": ["The distance to the next band is the least at one k-point, among the states within 0.1 eV of the edge.", "The remaining notes are on the crystal's structure and ground state.", "A real form can lie above another if it is made at high pressure or temperature. DFT can also misrank two forms, as r²SCAN puts rutile above anatase, and hcp Co above bcc.", "The gap of a halide in r²SCAN+rVV10 is typically 25 to 35% too narrow, by our tests."], "structure": {"cell": {"a": 3.931}, "sites": [["K", "1a", 0, 0, 0], ["Br", "1b", 0.5, 0.5, 0.5]], "relaxed_in": "r²SCAN+rVV10", "starting_structure": "a calculated one from the Materials Project"}, "values": {"electron_mass_mₑ": 0.34, "electron_density_of_states_mass_mₑ": 0.34, "effective_density_of_conduction_states_at_300_K_per_cm3": 5e+18, "conduction_bottom_at": "Γ", "distance_to_the_next_conduction_band_eV": 1.35, "hole_mass_mₑ": 1.1, "hole_density_of_states_mass_mₑ": 3.8, "effective_density_of_valence_states_at_300_K_per_cm3": 1.8e+20, "valence_top_at": "M", "distance_to_the_next_valence_band_eV": 1.08}, "measured": ["Measured on KBr (Fm-3m): electron mass 0.7 m_e (polaron, cyclotron resonance).", "Measured on KBr (phase not stated): electron mass 0.7 m_e (polaron mass, at 5 K or lower, cyclotron resonance)."], "ground_state": {"method": "r²SCAN+rVV10", "program": "dft", "energy_above_hull_meV_per_atom": 33, "magnetic_order": "none"}, "notes_on_the_results": {"notes": ["The remaining notes are on the crystal's structure and ground state.", "The crystal lies 33 meV per atom above another structure of this formula, a measured one (COD 9008650) in space group Fm-3m."]}, "run_times": {"this_property": ["r²SCAN+rVV10 single point with band energies, 6 runs (2 atoms, 128 k-points): from 5 s (bands at 44 k-points) to 7 s (bands at 320 k-points) on 4 vCPUs (AMD EPYC), summing to 35 s.", "BoltzTraP2, band interpolation and Boltzmann transport (2 atoms, 4 bands, 513 irreducible k-points): 31 s on 4 vCPUs (AMD EPYC).", "Together these used 4.4 vCPU-minutes."]}}